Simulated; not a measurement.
{"formula": "CaY2Zn", "space_group": "P4mm", "property": "electric field gradients and quadrupole couplings", "method": {"name": "r²SCAN", "program": "dft", "known_error": "In our tests on 74 crystals, none a known magnet or with a U, 83 quadrupole couplings lay typically 10% from the measured ones, but small ones can be far off, and in four salts with nearly degenerate d orbitals Fe's Mössbauer splittings were mostly 1.6 to 3 times too large."}, "notes": ["The gradients are for atoms at rest. Vzz is the tensor's principal value of largest size. A coupling is the size of eQVzz/h, for the isotope's tabulated quadrupole moment Q (Stone, IAEA, INDC(NDS)-0833, 2021). A site's number counts its element's sites in the structure's order.", "The gradients are those of the magnetic state, whose order, uneven filling of the orbitals or slight distortion can give a site a gradient or an asymmetry that the structure's symmetry forbids. Where it makes a site's atoms differ, the largest is given. An NQR line leaves out the hyperfine field of that order, which would split it.", "The remaining notes are on the crystal's structure and ground state.", "r²SCAN can give a metal moments that are too large, or that the real one lacks, and can choose the wrong order."], "caution": "Some of these results are doubtful; see the notes after them.", "values": {"sites": {"Ca": {"Vzz_1e21_V_per_m2": -1.72, "asymmetry": 0.0, "isotope": "43Ca", "quadrupole_coupling_size_MHz": 1.7, "highest_NQR_line_MHz": 0.363}, "Y1": {"Vzz_1e21_V_per_m2": 1.88, "asymmetry": 0.0}, "Y2": {"Vzz_1e21_V_per_m2": -0.72, "asymmetry": 0.0}, "Zn": {"Vzz_1e21_V_per_m2": -0.69, "asymmetry": 0.0, "Vzz_axis": "along c", "isotope": "67Zn", "quadrupole_coupling_size_MHz": 2.05, "highest_NQR_line_MHz": 0.614}}}, "structure": {"cell": {"a": 3.611, "c": 9.139}, "sites": [["Ca", "1a", 0, 0, 0], ["Y", "1a", 0, 0, 0.3942], ["Y", "1b", 0.5, 0.5, 0.6686], ["Zn", "1b", 0.5, 0.5, 0.2127]], "relaxed_in": "r²SCAN", "starting_structure": "a calculated one from the Alexandria database"}, "ground_state": {"method": "r²SCAN", "program": "dft", "energy_above_hull_meV_per_atom": 88, "magnetic_order": "antiferromagnetic", "kind_of_order_is_decided_in_this_method": false}, "notes_on_the_results": {"notes": ["At Ca, Y1 and Y2, a coarser mesh of k-points may change the gradient by up to a quarter, or by 0.04 × 10²¹ V/m² where it is small.", "The remaining notes are on the crystal's structure and ground state.", "The magnetic order is undecided, since the lowest states are too close to rank with confidence."]}, "run_times": {"this_property": ["r²SCAN single point with electric field gradients, 2 runs (8 atoms, spin-polarised): 59 s (784 k-points) and 3.6 min (1,734 k-points) on 16 vCPUs."]}}